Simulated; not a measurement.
{"reaction": "SnH2Me2 → SnH2Me + Me", "what": "Loss of Me from dihydridodimethyltin as a radical, in the gas", "ligands": {"Me": "methyl"}, "about": "Each species is calculated as one uncharged molecule in vacuum, in its lowest form found, whatever its form in a real solid, liquid or vapour. Molecules are chosen to fill series, and some have never been made.", "series": ["Loss of Me from MH2Me2 as a radical, in the gas", "Loss of X from SnH2X2 as a radical, in the gas", "Loss of Me from SnMe2Z2 as a radical, in the gas", "Loss of Me from SnMeₙH₄₋ₙ as a radical, in the gas"], "method": {"program": "The DFT code, in Gaussian basis sets, with all electrons and scalar relativity (X2C).", "structures": "Shapes, conformers and spins were searched with the learned potential OrbMol-v2. The lowest few of each spin were then relaxed in PBE0-D3(BJ), which also gave the harmonic vibrations. That used x2c-TZVPPall on C and H, and the energies' basis on other atoms.", "energies": "Single points on those structures, each with a search for lower electronic states, in x2c-TZVPPall (quadruple zeta from K on) with added diffuse functions, and with no counterpoise correction. Open shells are unrestricted, and so is a singlet where that lowers it. Each species has the spin that is lowest in ωB97M-V, which is the main method. ωB97M(2) is a double hybrid.", "CCSD(T)": "On restricted Hartree–Fock orbitals, in x2c-TZVPPall, plus MP2's change on going to x2c-QZVPPall with added diffuse functions. Hf to Hg instead have cc-pwCVTZ-PP and cc-pwCVQZ-PP, with core potentials. The valence is correlated, with any shells just under it, and the rest is frozen. It isn't extrapolated to a complete basis.", "thermal_terms": "An ideal gas at 1 bar, of rigid rotors with PBE0-D3(BJ)'s unscaled harmonic vibrations. The entropy of modes under about 100 cm⁻¹ is damped by Grimme's formula. Only one conformer counts, so entropies and free energies of floppy molecules are rough. All the methods share these terms, and the spin–orbit shift.", "charges_and_bond_orders": "Intrinsic charges and spin populations come from the DFT code's own form of intrinsic atomic orbitals, and bond orders are Wiberg–Mayer indices in similar orbitals.", "spin_orbit_coupling": "Its shift is that of self-consistent two-component PBE0, in a triple-zeta basis with spin–orbit core potentials on heavy atoms. A light degenerate radical has its first-order lowering instead, and a free F, Cl or Br atom has its hydride's shift plus that lowering (an atom's from the DFT code's built-in PBE atom)."}, "check_against_measurements": "On 36 measured main-group bond enthalpies (nearly all to H, halogens or alkyls, and none of them to Ga or In), ωB97M-V is off by a mean of 10 kJ/mol (3.1%), and passes the marks that were set beforehand. Its changes between like molecules are 18% off, and 40 of the 40 clear ones have the right sign. The other methods' mean errors are PBE0-D3(BJ) 4.7% on 39, r²SCAN-D4 5.4% on 39, ωB97M(2) 3.3%, CCSD(T) 3.3% on 38. Cases that the two ωB97M functionals were probably fitted to don't count for those.", "check_of_the_search": "Of 139 random reactions that were searched again, with 2.5 times the effort and other random starts, 0 of 263 species and 2 of 32 saddles came out over 4 kJ/mol lower. The largest fall in a barrier was 41 kJ/mol (13%). The reaction enthalpies moved by a mean of 0.1 kJ/mol (0.04%). That leaves out 1 whose repeat hadn't ended.", "products_less_reactants": {"enthalpy_at_298_K_kJ_per_mol": {"ωB97M-V": 290.5, "PBE0-D3(BJ)": 282.3, "r²SCAN-D4": 264.2, "ωB97M(2)": 295.4, "CCSD(T)": 290.6}, "agreement": "The 5 values agree on its sign. They span 31 kJ/mol, or 11% of ωB97M-V's.", "its_parts_kJ_per_mol": {"ωB97M-V electronic energy": 306.3, "spin–orbit shift": -0.3, "PBE0-D3(BJ) zero-point energy": -20.6, "heating to 298 K": 5.1}, "PBE0-D3(BJ)_entropy_at_298_K_J_per_mol_K": 160, "ωB97M-V_Gibbs_energy_at_1_bar_kJ_per_mol": {"298 K": 243, "500 K": 210, "700 K": 176}, "D3(BJ)_dispersion's_part_of_PBE0's_value_kJ_per_mol": 5.6}, "the_broken_bond_in_PBE0-D3(BJ)": {"ligand": "Me", "distances_Å": {"Sn–C": 2.144}, "bond_order": 0.91, "relaxed_force_constant_N_per_m": 216, "ligand's_intrinsic_charge_e": -0.28, "ligand's_Bader_charge_e": -0.37, "electronic_energy_to_part_the_unrelaxed_fragments_kJ_per_mol": 330, "their_relaxation_afterwards_kJ_per_mol": {"the rest": 0, "the ligand": -32}}, "ceilings_on_the_rate": {"method": "A rough ceiling, as no path was searched: the equilibrium constant, times the rate at which the two products would rejoin if every collision of hard spheres 5 Å across did so, and at most kT/h. A barrier to rejoining, a change of spin or the need to line up makes the real rate lower, perhaps by powers of ten. It's the forward rate alone, in the high-pressure limit, so a small molecule at a reactor's pressure can be far slower, and a surface far faster. The rates aren't checked against measurements, and an error of 10 kJ/mol changes one 8-fold at 300 °C. The methods share their entropies, whose error can be tenfold too, and isn't in the spread.", "200 °C": {"log10_of_the_rate_per_s": {"ωB97M-V": -13.6, "PBE0-D3(BJ)": -12.7, "r²SCAN-D4": -10.7, "ωB97M(2)": -14.2, "CCSD(T)": -13.6}, "spread_across_methods_in_powers_of_ten": 3.4, "in_ωB97M-V": {"set_by": "the products' parting", "ΔH_kJ_per_mol": 291, "log10_of_the_prefactor_of_exp(−ΔH/RT)_per_s": 18.5}}, "300 °C": {"log10_of_the_rate_per_s": {"ωB97M-V": -8.0, "PBE0-D3(BJ)": -7.3, "r²SCAN-D4": -5.6, "ωB97M(2)": -8.5, "CCSD(T)": -8.0}, "spread_across_methods_in_powers_of_ten": 2.8, "in_ωB97M-V": {"set_by": "the products' parting", "ΔH_kJ_per_mol": 290, "log10_of_the_prefactor_of_exp(−ΔH/RT)_per_s": 18.4}}, "400 °C": {"log10_of_the_rate_per_s": {"ωB97M-V": -4.1, "PBE0-D3(BJ)": -3.5, "r²SCAN-D4": -2.1, "ωB97M(2)": -4.5, "CCSD(T)": -4.1}, "spread_across_methods_in_powers_of_ten": 2.4, "in_ωB97M-V": {"set_by": "the products' parting", "ΔH_kJ_per_mol": 290, "log10_of_the_prefactor_of_exp(−ΔH/RT)_per_s": 18.4}}}, "species": [{"species": "SnH2Me2", "name": "dihydridodimethyltin", "formula": "C2H8Sn", "spin": "singlet", "starts_relaxed": {"by the learned potential": 16, "by DFT, until clearly higher": 1}, "in_PBE0-D3(BJ)": {"bonds_to_the_centre": [{"ligand": "H", "count": 2, "distances_Å": {"Sn–H": 1.716}, "bond_order": 0.93, "relaxed_force_constant_N_per_m": 212, "ligand's_intrinsic_charge_e": -0.16}, {"ligand": "Me", "count": 2, "distances_Å": {"Sn–C": 2.144}, "bond_order": 0.91, "relaxed_force_constant_N_per_m": 216, "ligand's_intrinsic_charge_e": -0.28}], "angles_degrees": {"C–Sn–C": [110], "C–Sn–H": [110], "H–Sn–H": [109]}, "centre's_charge_e": {"intrinsic": 0.87, "Bader": 1.49}, "dipole_moment_D": 0.77, "highest_filled_level_eV": -8.04, "orbital_gap_eV": 7.8, "zero_point_energy_kJ_per_mol": 224.2, "entropy_at_298_K_J_per_mol_K": 330, "strongest_harmonic_infrared_bands_[cm⁻¹,km/mol]": [[530, 104], [720, 99], [756, 102], [787, 68], [1910, 378]], "atoms_Å": "Sn 0.000 0.000 0.000; H 0.772 0.985 1.174; H -1.216 -0.926 0.781; C -0.892 1.238 -1.506; H -1.628 1.907 -1.061; H -0.125 1.835 -1.998; H -1.387 0.617 -2.251; C 1.438 -1.311 -0.899; H 1.889 -1.955 -0.145; H 2.224 -0.728 -1.379; H 0.954 -1.934 -1.650"}}, {"species": "SnH2Me", "name": "dihydrido(methyl)tin", "formula": "CH5Sn", "spin": "doublet", "⟨S²⟩_in_ωB97M-V": 0.751, "starts_relaxed": {"by the learned potential": 24, "by DFT, until clearly higher": 3}, "in_PBE0-D3(BJ)": {"bonds_to_the_centre": [{"ligand": "H", "count": 2, "distances_Å": {"Sn–H": 1.725}, "bond_order": 0.95, "relaxed_force_constant_N_per_m": 202, "ligand's_intrinsic_charge_e": -0.14}, {"ligand": "Me", "count": 1, "distances_Å": {"Sn–C": 2.155}, "bond_order": 0.94, "relaxed_force_constant_N_per_m": 201, "ligand's_intrinsic_charge_e": -0.25}], "angles_degrees": {"C–Sn–H": [110], "H–Sn–H": [108]}, "centre's_charge_e": {"intrinsic": 0.53, "Bader": 1.05}, "centre's_intrinsic_spin_population": 0.89, "dipole_moment_D": 0.84, "highest_filled_level_eV": -5.8, "orbital_gap_eV": 3.04, "zero_point_energy_kJ_per_mol": 125.4, "entropy_at_298_K_J_per_mol_K": 295, "strongest_harmonic_infrared_bands_[cm⁻¹,km/mol]": [[472, 49], [691, 88], [762, 57], [1848, 140], [1874, 259]], "atoms_Å": "Sn 0.000 0.000 0.000; H 1.397 0.846 0.553; H -0.140 0.234 -1.702; C 0.208 -2.102 0.425; H -0.657 -2.644 0.048; H 1.109 -2.473 -0.067; H 0.295 -2.259 1.498"}}, {"species": "Me", "name": "methyl radical", "formula": "CH3", "smiles": "[CH3]", "spin": "doublet", "⟨S²⟩_in_ωB97M-V": 0.753}], "run_times": ["search over shapes, conformers and spins, with the learned potential OrbMol-v2, 3 runs (4 to 11 atoms): 14 to 36 s each on 4 vCPUs (AMD EPYC).", "PBE0-D3(BJ) relaxations and vibrations, in the DFT code, 3 runs (4 to 11 atoms): 14 to 171 s each on 4 vCPUs (AMD EPYC, Intel Xeon).", "single points in four functionals, with PBE0's charges and bond orders, in the DFT code, 3 runs (4 to 11 atoms): 15 to 54 s each on 4 vCPUs (AMD EPYC).", "PBE0 single points without and with spin–orbit coupling, in the DFT code, 3 runs (4 to 11 atoms): 3 to 17 s each on 4 vCPUs (AMD EPYC).", "CCSD(T) in a triple-zeta basis, and MP2 in a quadruple-zeta one, in the DFT code, 2 runs (7 to 11 atoms): 25 to 43 s each on 8 vCPUs (AMD EPYC).", "CCSD(T) in a triple-zeta basis, and MP2 in a quadruple-zeta one, in the DFT code (4 atoms): 4 s on 4 vCPUs (AMD EPYC).", "PBE0-D3(BJ) single points of the two unrelaxed fragments, in the DFT code (7 atoms): 7 s on 4 vCPUs (AMD EPYC)."]}